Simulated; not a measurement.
{"material": "amorphous As₂₅Se₇₀S₅", "family": "selector and phase-change alloys", "design": {"base": "Se", "second": "As", "second_percent": 25, "third": "S", "third_percent": 5, "fourth": null, "fourth_percent": 0}, "nominal_atomic_percent": {"As": 25.0, "S": 5.0, "Se": 70.0}, "method": "One cell of this glass, which learned potentials quenched from the melt and DFT then relaxed. One cell's values scatter about the glass's. The melts were cooled under a load, which was chosen to bring six trial glasses near their measured densities. So fast a quench leaves more disorder than a real glass has, and the composition may really crystallise or unmix. VASP then calculated the cells in r²SCAN+rVV10 at one k-point, without spin. A cell counts as relaxed if no force is over 0.15 eV/Å. A learned potential proposes how the ions follow a strain or a field, and directions in which it slides are pinned. That can leave one cell's modulus a fifth too high. The moduli are Voigt's averages, an upper bound. Neighbours are counted within 0.4 Å of the sum of their covalent radii but not across four-membered rings, and their means are over the atoms. The mean bond length averages each kind of bond's median. The formation energy is from the elements' crystals and molecules, whose runs had their own cutoff and k-meshes, with no correction. The electrons' responses are plain r²SCAN's. The spectrum is of independent electrons on a finer mesh, with the empty bands raised by HSE06's shift. Tauc's line is fitted where α is 100,000 to 400,000 per cm. The index is at 1550 nm, from that spectrum alone. The index leaves out the defects' absorption, below the Tauc gap or under 0.25 eV in r²SCAN. A nearly gapless cell's index can be a fifth from the others'.", "check_against_measurements": {"summary": "Against measurements on chalcogenide films and glasses, this method's mean error, and its root-mean-square error in a change, were: density 3% low and 4% (32 cases, and 1 with no value); Young's modulus 14% low and 20% (32 cases); index 7% high and 11% (18 cases); dielectric constant κ 4% high and 24% (8 cases, and 2 with no value); Tauc gap 22% low and 29% (27 cases). Over amorphous materials of all sorts, they were 1% high and 2% for 50 bond lengths, and 1% high and 13% for 53 coordination numbers. Between like materials the Tauc gap did no better than predicting no change. There were too few cases to judge dielectric constant κ. No formation energy or thermal conductivity was compared.", "properties": {"density": {"bar": "met", "least_change_taken_as_resolved": "10%"}, "Young's modulus": {"bar": "missed, with an error in a change of 20%, against a bar of 13% and 44% for predicting no change", "least_change_taken_as_resolved": "22%"}, "refractive index": {"bar": "missed, with an error in a change of 11%, against a bar of 3.5% and 22% for predicting no change", "least_change_taken_as_resolved": "13%"}, "mean bond length": {"bar": "missed, with an error in a change of 2.7% among films, against a bar of 2% and 22% for predicting no change", "least_change_taken_as_resolved": "4%"}, "mean coordination number": {"bar": "missed, with an error in a change of 13% (15% among films), against a bar of 10% and 69% for predicting no change", "least_change_taken_as_resolved": "17%"}}, "failed": {"Tauc gap, between like materials": "an error in a change of 29%, against a bar of 9% and 24% for predicting no change"}}, "doubts": ["Its gap in r²SCAN is under 0.25 eV on the spectrum's finer mesh, and defect levels often inflate such a cell's ε∞, which here is 7.9."], "atoms_in_the_cell": {"As": 26, "S": 5, "Se": 72}, "density_g_per_cm3": 4.21, "youngs_modulus_gpa": 12.5, "mean_coordination": 2.252, "mean_bond_length_angstrom": 2.391, "formation_energy_ev_per_atom": 0.016, "static_dielectric_constant": 9.885, "refractive_index": 2.74, "tauc_gap_ev": 1.584, "bulk_modulus_gpa": 11.772, "shear_modulus_gpa": 4.724, "electronic_dielectric_constant": 7.874, "hse06_gap_between_levels_at_gamma_ev": 0.663, "failures": [], "structure_from_the_learned_potential": {"cubic_cell_side_angstrom": 14.481, "positions_angstrom": {"As": [[5.808, 1.74, 1.763], [2.183, 3.897, 7.194], [10.92, 2.672, 10.054], [14.377, 2.184, 1.393], [14.12, 4.441, 9.161], [6.748, 6.036, 8.134], [1.634, 9.954, 10.262], [1.215, 1.514, 10.851], [8.406, 10.6, 11.377], [8.033, 11.504, 14.098], [6.898, 5.143, 1.558], [8.206, 0.436, 8.787], [2.587, 11.653, 5.781], [7.319, 7.391, 4.929], [0.056, 13.122, 9.717], [11.278, 11.595, 0.395], [5.214, 2.288, 7.099], [8.713, 13.709, 2.137], [0.409, 12.465, 1.768], [11.75, 4.854, 1.949], [11.095, 11.513, 5.204], [2.107, 11.778, 13.43], [9.827, 5.063, 13.259], [10.562, 7.091, 5.801], [2.742, 0.215, 7.649], [6.01, 10.926, 9.265]], "S": [[1.273, 5.695, 8.211], [10.28, 13.028, 13.605], [6.316, 9.888, 14.183], [8.647, 12.871, 7.927], [13.862, 13.422, 14.435]], "Se": [[9.829, 7.026, 0.268], [0.812, 10.442, 0.533], [2.801, 6.327, 4.578], [13.556, 0.381, 11.052], [6.783, 13.177, 0.781], [0.252, 2.542, 7.764], [5.005, 9.994, 3.547], [5.094, 2.816, 12.789], [10.74, 6.866, 10.345], [1.179, 8.026, 4.481], [4.215, 0.624, 12.634], [7.462, 1.557, 6.75], [11.51, 9.817, 13.178], [3.851, 0.732, 5.606], [10.111, 3.075, 4.963], [6.534, 12.438, 7.457], [0.977, 5.425, 1.609], [4.702, 12.067, 4.516], [2.633, 13.588, 1.659], [3.946, 11.922, 0.441], [1.638, 4.321, 4.875], [14.005, 11.73, 6.676], [6.634, 5.243, 5.834], [4.528, 6.965, 7.851], [5.312, 8.724, 5.545], [5.711, 4.246, 9.322], [1.969, 0.969, 13.109], [12.205, 9.929, 3.737], [10.691, 8.162, 3.645], [9.193, 4.214, 9.243], [7.544, 3.286, 10.7], [2.883, 6.672, 11.211], [11.95, 8.014, 0.08], [9.265, 10.613, 1.434], [12.15, 8.799, 10.39], [12.636, 0.543, 0.777], [7.984, 13.169, 4.394], [1.214, 1.121, 3.001], [3.986, 7.411, 0.496], [12.916, 3.118, 3.092], [12.662, 12.787, 8.248], [6.914, 2.418, 14.2], [11.658, 13.234, 3.555], [7.084, 8.84, 12.404], [3.279, 12.338, 7.967], [0.216, 13.63, 5.311], [10.956, 3.452, 0.154], [6.715, 7.308, 2.611], [7.971, 9.539, 9.169], [14.275, 11.227, 11.215], [12.571, 5.752, 5.839], [10.514, 0.926, 8.381], [5.671, 6.005, 14.126], [11.334, 4.047, 6.819], [11.077, 9.057, 7.136], [13.101, 8.576, 8.24], [4.457, 1.155, 9.077], [12.614, 0.207, 5.11], [9.785, 4.836, 3.523], [14.193, 7.035, 2.679], [4.409, 7.925, 10.008], [8.003, 1.521, 2.724], [6.753, 12.328, 11.084], [9.706, 1.941, 11.888], [2.565, 9.443, 6.499], [8.775, 10.986, 4.666], [3.278, 10.28, 11.988], [0.551, 3.757, 11.333], [1.995, 6.459, 14.242], [0.744, 7.757, 10.937], [11.766, 5.425, 11.891], [5.22, 3.872, 2.728]]}}, "structure_relaxed_by_dft": {"cubic_cell_side_angstrom": 14.541, "positions_angstrom": {"As": [[5.734, 1.773, 1.598], [2.38, 4.196, 7.335], [10.852, 2.487, 9.881], [14.252, 2.281, 1.259], [14.06, 4.519, 8.922], [6.626, 5.844, 8.301], [1.426, 9.956, 10.498], [0.941, 1.554, 10.745], [8.315, 10.197, 11.63], [8.899, 12.28, 13.439], [6.665, 5.099, 1.633], [8.198, 0.05, 8.564], [2.907, 11.847, 6.066], [7.2, 7.032, 5.073], [14.504, 13.031, 9.884], [11.61, 11.437, 0.526], [5.24, 2.152, 7.258], [9.058, 14.326, 1.831], [0.558, 12.56, 1.823], [11.577, 4.759, 2.032], [10.959, 11.565, 5.142], [2.583, 12.104, 13.42], [9.674, 5.069, 13.345], [10.998, 7.15, 6.129], [2.607, 0.171, 7.97], [6.287, 10.495, 9.006]], "S": [[1.196, 5.897, 8.284], [11.092, 12.813, 13.305], [6.007, 10.745, 0.081], [9.105, 12.612, 7.767], [14.053, 13.303, 14.471]], "Se": [[9.62, 7.061, 0.226], [1.8, 10.802, 0.772], [2.954, 6.506, 4.41], [13.378, 0.308, 10.968], [7.831, 14.242, 14.298], [0.462, 2.706, 7.593], [5.317, 10.132, 3.82], [4.404, 3.375, 13.218], [10.461, 6.789, 10.374], [1.279, 8.162, 4.297], [3.867, 1.068, 12.743], [6.899, 0.529, 6.588], [12.148, 9.549, 13.601], [3.428, 1.175, 5.91], [9.771, 3.009, 5.106], [7.472, 11.347, 7.063], [0.866, 5.452, 1.75], [4.801, 12.274, 4.522], [2.362, 14.208, 1.853], [4.918, 12.579, 13.985], [1.876, 4.531, 4.971], [14.183, 11.71, 6.668], [6.249, 5.053, 5.863], [4.448, 6.939, 8.023], [5.389, 9.062, 5.939], [5.709, 4.323, 9.801], [1.582, 1.087, 13.043], [12.091, 9.953, 3.668], [10.564, 8.186, 3.948], [9.017, 4.058, 9.445], [7.567, 2.78, 10.798], [2.729, 6.701, 11.471], [11.862, 7.735, 0.493], [9.226, 11.045, 0.922], [11.799, 8.739, 10.396], [12.824, 0.346, 0.891], [7.897, 13.283, 3.719], [1.27, 1.434, 2.958], [3.844, 7.588, 0.666], [12.72, 2.885, 3.039], [12.754, 12.457, 8.331], [6.51, 2.815, 14.04], [11.632, 13.458, 3.812], [6.485, 9.312, 13.006], [3.852, 12.63, 8.108], [0.306, 13.713, 5.469], [10.835, 3.436, 0.177], [6.581, 7.239, 2.824], [7.738, 8.7, 9.774], [14.262, 11.295, 11.563], [12.622, 5.401, 5.692], [10.361, 0.963, 8.001], [5.508, 6.177, 14.312], [11.404, 3.773, 6.789], [12.462, 8.941, 6.733], [13.387, 8.169, 8.758], [4.193, 1.41, 9.321], [12.748, 0.198, 5.411], [9.655, 4.814, 3.694], [14.177, 7.03, 2.921], [4.221, 7.904, 10.2], [7.97, 1.833, 2.534], [7.1, 12.04, 10.671], [9.755, 1.49, 11.683], [3.019, 9.528, 6.441], [8.793, 11.169, 4.022], [3.34, 10.447, 11.887], [0.271, 3.778, 11.178], [1.804, 6.678, 14.516], [0.615, 7.84, 11.437], [11.576, 5.415, 11.964], [4.955, 3.771, 2.703]]}}, "run_times": ["melt and quench on a learned NEP in LAMMPS, and an anneal on PET-MAD-S 1.6, 6 runs (97 to 103 atoms): 1,001 to 1,097 s each on 4 vCPUs (AMD EPYC).", "r²SCAN+rVV10 relaxation in VASP, 6 runs (97 to 103 atoms): 524 to 3,415 s each on 16 vCPUs (AMD EPYC, Intel Xeon).", "r²SCAN response to a field in VASP, 3 runs (97 to 103 atoms): 1,713 to 5,570 s each on 16 vCPUs (AMD EPYC, Intel Xeon).", "r²SCAN+rVV10 force constants in VASP, 3 runs (97 to 103 atoms): 441 to 1,186 s each on 16 vCPUs (AMD EPYC).", "r²SCAN+rVV10 elastic constants in VASP, 6 runs (97 to 103 atoms): 703 to 2,209 s each on 16 vCPUs (AMD EPYC, Intel Xeon).", "HSE06 levels in VASP, 4 runs (97 to 103 atoms): 196 to 331 s each on 16 vCPUs (AMD EPYC, Intel Xeon).", "r²SCAN optical spectrum in VASP, 4 runs (97 to 103 atoms): 362 to 1,007 s each on 16 vCPUs (AMD EPYC, Intel Xeon).", "r²SCAN response to a field in VASP, with no result: 171 s on 16 vCPUs (AMD EPYC)."]}